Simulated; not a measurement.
{"conductor": "Cu (fcc)", "boundary": "Σ7 (321)[-111] symmetric tilt boundary", "disorientation_deg": 38.2, "guest": "S", "series": ["The resistance that guests add to the Σ7 (321)[-111] symmetric tilt boundary of Cu (fcc)", "The resistance that S adds to conductors' grain boundaries"], "method": "Landauer transmission at zero bias between two semi-infinite perfect crystals, from plane-wave PAW DFT in our DFT code, in r²SCAN, PBEsol and LAK (the meta-GGA of Lebeda, Aschebrock and Kümmel), all on one structure. The junction's potential comes from a slab of 99 atoms, with about 15 Å or more of each crystal, k-points that span 38 Å or more, a Gaussian smearing of 0.1 eV and no search for lower electronic states. Each crystal's potential comes from a bulk run of its own. The plane waves fade out smoothly around 450 eV in r²SCAN, 360 eV in PBEsol and 570 eV in LAK. The conductance per area, G, is averaged over the electrons' energies at 300 K, with the atoms at rest, and is summed over 522 inequivalent k-points in r²SCAN, which the program refined. With G₁ and G₂ the perfect crystals' ballistic conductances, the specific resistance is 1/G − (1/G₁ + 1/G₂)/2, a formula that takes the arriving electrons' directions to be randomised. 1 fΩ m² is 10⁻¹⁵ Ω m². Those sizes and methods are of the cell with 4.18 guests per nm². The clean boundary has the same cutoffs, in its own repeat.", "structure_found_by": "The clean boundary is flat, ordered and at 0 K. 1,609 trials on interatomic potentials, ranked by the learned potential PET-MAD, proposed its forms. r²SCAN relaxed the best in a periodic bicrystal, whose boundaries are about 12 Å apart, and this is the lowest that ended soundly, or the simplest that ties with it. It was then set between two perfect crystals at r²SCAN's lattice, which were held at the offset of that bicrystal's grains, and r²SCAN relaxed the 18 Å between them again, in a slab with about 7 Å or more of each. At 1.05 guests per nm², a learned potential proposed the guest's sites, r²SCAN relaxed 8 of them, and the lowest sound one was taken. Each denser cell starts from that site in a smaller repeat, with no new search, so it needn't be the lowest form at its coverage, and whether it would form wasn't calculated. Every cell was relaxed as a bicrystal with guests at one of its two boundaries, whose grains could part and slide, and then between perfect crystals as the clean one was. The guests are an ordered array, and not a random one. The dilute guest had no moment over 0.1 μB, so no cell has spin.", "tests": "On 15 ordered grain boundaries in 11 conductors, 25 Å of each crystal in the slab changed the resistance by at most 0.5%. Relaxing a region about 10 Å thicker around each of those boundaries changed its resistance by at most 2%. As a second code, SIESTA with TBtrans repeated 200 of our smaller ordered boundaries in PBEsol, on the same structures and by the same formula. Of those, 95 had a guest, and 183 were drawn at random. It gave no result on 2 more. Our DFT code's whole resistance differed from SIESTA's by a median 1.3%, and by at most 20%. In seven null tests, in which the guest was the host's own atom in a shaken supercell, the resistance came within 1.5% of the clean boundary's, and our margin for a real change is twice that. Without the refined run, what the guests add in the main method moved by a median 0.2% of the clean boundary's resistance, and by at most 3%, in 51 cells of 19 cases. A null test at copper's coherent twin was then 3.6% off, so without that run the margin is 7% at a boundary that reflects under a tenth.", "lab_check": "We found no usable measurement of what a known amount of an impurity adds to a boundary's resistance. On elemental metals' clean boundaries this method missed its lab check, as in earlier studies, since real polycrystals resisted up to several times as much.", "the_dilute_site": {"about": "In r²SCAN, PBEsol and RPBE, on r²SCAN's structures, scaled to each method's lattice, at a fixed length and at 0 K. A negative energy favours the boundary over the guest's lowest site in the bulk. In 20 tests, twice the area moved such an energy by about 0.04 eV on average (3 to 6% of the mean size), and by 0.2 eV at most. The lab check above isn't of these energies.", "sort": "in place of Cu", "distance_from_the_boundary's_plane_A": 0.44, "segregation_energy_eV": {"r²SCAN": -1.09, "PBEsol": -1.02, "RPBE": -0.91}}, "by_coverage": [{"guests_per_nm2": 1.05, "guests'_spacing_along_their_rows_and_between_those_A": [9.1, 10.4], "doubts": ["Some of these results are doubtful; see the notes after them."], "results": {"r²SCAN": {"specific_resistance_fOhm_m2": 0.28, "conductance_per_fOhm_m2": 0.8672, "perfect_crystal's_ballistic_conductance_per_fOhm_m2": 1.15, "percent_of_channels_reflected": 24.3, "program's_estimate_of_the_k_sum's_error_in_the_conductance_percent": 0.7}, "PBEsol": {"specific_resistance_fOhm_m2": 0.276, "conductance_per_fOhm_m2": 0.8708, "perfect_crystal's_ballistic_conductance_per_fOhm_m2": 1.15, "percent_of_channels_reflected": 24.1, "program's_estimate_of_the_k_sum's_error_in_the_conductance_percent": 0.6}, "LAK": {"specific_resistance_fOhm_m2": 0.288, "conductance_per_fOhm_m2": 0.8596, "perfect_crystal's_ballistic_conductance_per_fOhm_m2": 1.14, "percent_of_channels_reflected": 24.7, "program's_estimate_of_the_k_sum's_error_in_the_conductance_percent": 0.6}}, "clean_boundary's_specific_resistance_fOhm_m2": {"r²SCAN": 0.157, "PBEsol": 0.155, "LAK": 0.162}, "added_resistance_fOhm_m2": {"r²SCAN": 0.124, "PBEsol": 0.121, "LAK": 0.125}, "added_as_percent_of_the_clean": {"r²SCAN": 79, "PBEsol": 78, "LAK": 77}, "agreement": "All 3 methods with a value have it raise the resistance, by 77% to 79%.", "in_r²SCAN": {"guest's_neighbours_within_1.25_times_its_shortest_bonds_A": {"Cu": [2.29, 2.31, 2.32, 2.34, 2.37, 2.39, 2.43, 2.71]}, "widening_over_the_clean_boundary_A": 0.0, "grains'_slide_from_the_start_A": 0.01, "largest_change_in_a_distance_under_3.5_A_from_the_start_A": 0.03, "guest's_Bader_charge_e": -0.81}, "notes_on_the_results": {"doubts": ["In r²SCAN and PBEsol and LAK this cell or the clean one lacks the second, refined self-consistent run, so their difference is less sure."]}}, {"guests_per_nm2": 4.18, "guests'_spacing_along_their_rows_and_between_those_A": [4.4, 5.5], "doubts": ["Some of these results are doubtful; see the notes after them."], "results": {"r²SCAN": {"specific_resistance_fOhm_m2": 0.676, "conductance_per_fOhm_m2": 0.6448, "perfect_crystal's_ballistic_conductance_per_fOhm_m2": 1.14, "percent_of_channels_reflected": 43.6, "program's_estimate_of_the_k_sum's_error_in_the_conductance_percent": 0.5}, "PBEsol": {"specific_resistance_fOhm_m2": 0.632, "conductance_per_fOhm_m2": 0.6639, "perfect_crystal's_ballistic_conductance_per_fOhm_m2": 1.14, "percent_of_channels_reflected": 42.0, "program's_estimate_of_the_k_sum's_error_in_the_conductance_percent": 0.5}, "LAK": {"specific_resistance_fOhm_m2": 0.712, "conductance_per_fOhm_m2": 0.6294, "perfect_crystal's_ballistic_conductance_per_fOhm_m2": 1.14, "percent_of_channels_reflected": 44.8, "program's_estimate_of_the_k_sum's_error_in_the_conductance_percent": 0.5}}, "clean_boundary's_specific_resistance_fOhm_m2": {"r²SCAN": 0.157, "PBEsol": 0.155, "LAK": 0.162}, "added_resistance_fOhm_m2": {"r²SCAN": 0.519, "PBEsol": 0.477, "LAK": 0.55}, "added_as_percent_of_the_clean": {"r²SCAN": 332, "PBEsol": 307, "LAK": 339}, "agreement": "All 3 methods with a value have it raise the resistance, by 307% to 339%.", "in_r²SCAN": {"guest's_neighbours_within_1.25_times_its_shortest_bonds_A": {"Cu": [2.31, 2.33, 2.33, 2.36, 2.36, 2.39, 2.46, 2.56, 2.87]}, "widening_over_the_clean_boundary_A": 0.03, "grains'_slide_from_the_start_A": 0.03, "largest_change_in_a_distance_under_3.5_A_from_the_start_A": 0.26, "guest's_Bader_charge_e": -0.81}, "notes_on_the_results": {"doubts": ["In r²SCAN and PBEsol and LAK this cell or the clean one lacks the second, refined self-consistent run, so their difference is less sure."]}}], "the_boundary": {"about": "In r²SCAN, for the clean boundary in the periodic bicrystal. A bond joins atoms within 3.05 Å. An atom is disturbed if its neighbours lie, as a root mean square, over a tenth of the shortest bond from their places in either grain.", "lattice_constants_A": [3.576, 3.576, 3.576], "energy_J_m2": 0.951, "excess_volume_A3_per_A2": 0.25, "repeat's_area_A2": 23.9, "the_boundary's_plane_is": "no mirror or glide plane", "disturbed_atoms_per_nm2": 41.8, "net_bonds_missing_per_nm2": 16.7, "shortest_distances_A": {"bicrystal": {"Cu–Cu": 2.31}, "bulk": {"Cu–Cu": 2.53}}}, "structure_at_4.18_guests_per_nm2": {"guest's_place_among_the_atoms_between_counted_from_0": 18, "repeat_in_the_plane_A": [[4.1288, 3.8621, 0.0], [-2.0644, 3.8621, 0.0]], "lower_crystal": {"fills_the_heights_below_A": 3.21, "vectors_A": [[-2.0644, 3.8621, 0.0], [-4.1288, -3.8621, 0.0], [0.0, -2.4828, 0.4778]], "atoms_A": [["Cu", -0.805, 3.976, 6.316]]}, "atoms_between_A": [["Cu", 1.259, 3.427, 3.444], ["Cu", -0.809, 4.804, 3.926], ["Cu", -0.811, 2.325, 4.403], ["Cu", 3.319, 3.705, 4.886], ["Cu", 1.253, 5.086, 5.359], ["Cu", 1.251, 2.604, 5.828], ["Cu", -0.809, 3.984, 6.319], ["Cu", -0.815, 1.5, 6.795], ["Cu", 1.254, 6.744, 7.272], ["Cu", 1.255, 4.256, 7.753], ["Cu", 1.245, 1.776, 8.216], ["Cu", -0.823, 3.136, 8.718], ["Cu", 3.311, 4.547, 9.202], ["Cu", 1.233, 5.961, 9.621], ["Cu", 1.191, 3.403, 10.127], ["Cu", -0.878, 4.799, 10.577], ["Cu", -0.715, 2.387, 11.398], ["Cu", 3.265, 3.673, 11.696], ["S", 1.37, 5.079, 11.776], ["Cu", 0.835, 0.955, 12.957], ["Cu", 0.818, 3.395, 13.282], ["Cu", 0.856, 5.964, 13.845], ["Cu", 2.929, 4.535, 14.284], ["Cu", -1.196, 3.145, 14.763], ["Cu", 0.855, 1.794, 15.255], ["Cu", 0.866, 4.263, 15.7], ["Cu", 2.935, 2.881, 16.194], ["Cu", 2.926, 5.366, 16.675], ["Cu", -1.193, 3.992, 17.157], ["Cu", 0.866, 2.613, 17.636], ["Cu", 0.864, 5.092, 18.105], ["Cu", 2.931, 3.712, 18.584], ["Cu", -1.199, 2.333, 19.065], ["Cu", 0.866, 0.954, 19.546], ["Cu", 0.867, 3.439, 20.021], ["Cu", 0.865, 5.917, 20.496], ["Cu", 2.932, 4.537, 20.976]], "upper_crystal": {"fills_the_heights_above_A": 21.215, "vectors_A": [[2.0644, -3.8621, 0.0], [4.1288, 3.8621, 0.0], [0.0, 2.4828, 0.4778]], "atoms_A": [["Cu", 2.932, 3.71, 18.587]]}}, "run_times": ["r²SCAN relaxation between two leads, in our DFT code (67 atoms): 10 s on one H200.", "r²SCAN relaxation of a bicrystal and its third vector, in our DFT code, 2 runs (200 atoms): 146 to 150 s each on 32 vCPUs (AMD EPYC, Intel Xeon).", "r²SCAN relaxation between two leads, in our DFT code, 2 runs (67 to 268 atoms): 65 to 486 s each on 32 vCPUs (AMD EPYC, Intel Xeon).", "r²SCAN transmission in our DFT code, 2 runs (99 to 396 atoms): 106 to 404 s each on one H100.", "PBEsol transmission in our DFT code (396 atoms): 360 s on one H100.", "LAK transmission in our DFT code, 2 runs (99 to 396 atoms): 151 to 443 s each on one H100.", "PBEsol transmission in our DFT code, 2 runs (99 atoms): 449 to 2,897 s each on 32 vCPUs (AMD EPYC).", "r²SCAN relaxation of a bicrystal and its third vector, in our DFT code, 2 runs (50 atoms): 54 to 60 s each on 16 vCPUs (Intel Xeon, Intel Xeon 6975P-C).", "r²SCAN transmission in our DFT code (99 atoms): 523 s on 32 vCPUs (AMD EPYC).", "LAK transmission in our DFT code (99 atoms): 735 s on 32 vCPUs (Intel Xeon)."]}